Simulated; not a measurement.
{"formula": "Ba3Sr3ZnIn2", "space_group": "P-62m", "property": "a calculation that gave no result", "of": {"calculation": "magnetocrystalline anisotropy", "settings": {"functional": "r2SCAN", "self-consistent": false}}, "method": {"name": "magnetocrystalline anisotropy, for the crystal as relaxed in r²SCAN", "program": "dft"}, "notes": ["The remaining notes are on the crystal's structure and ground state.", "r²SCAN can give a metal moments that are too large, or that the real one lacks, and can choose the wrong order."], "structure": {"cell": {"a": 9.71, "c": 4.651}, "sites": [["Ba", "3f", 0.2517, 0, 0], ["Sr", "3g", 0.5858, 0, 0.5], ["Zn", "1b", 0, 0, 0.5], ["In", "2c", "1/3", "2/3", 0]], "relaxed_in": "r²SCAN", "starting_structure": "a calculated one from the Alexandria database"}, "ground_state": {"method": "r²SCAN", "program": "dft", "energy_above_hull_meV_per_atom": 100, "magnetic_order": "ferromagnetic"}, "notes_on_the_results": {"notes": ["The anisotropy is not settled, since the spins' response to spin–orbit coupling could not be solved."]}, "run_times": {"this_calculation": ["r²SCAN single point with force-theorem magnetic anisotropy, stopped by an error (9 atoms, 128 k-points, spin-polarised): 71 s on 16 vCPUs (AMD EPYC)."]}}